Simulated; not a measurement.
{"formula": "Hf3V8Sn", "space_group": "P3m1", "property": "relaxed structure and formation energy", "method": {"name": "r²SCAN", "program": "dft", "known_error": "On magnetic metals in our tests, it missed measured formation enthalpies by 0.08 eV per atom and volumes by 2% on average. Its competing phases and elements may have used any of our builds. Put on one zero, their energies agreed within 0.13 meV per atom in nine of ten, but about one magnetic run in fifty ended in another state."}, "notes": ["A learned potential took the relaxation's first steps, and DFT finished it. No distortion of lower symmetry was looked for, except any that an order of spins or orbitals brings, so the crystal may be unstable against one.", "The values with spin–orbit coupling rest on a further run, with no atom moved and the spins started along c. All the others leave it out.", "The hull is built from a list of measured and predicted phases of these elements, in the same method. Most of those were relaxed by a learned potential and then loosely by DFT, which in a few left the potential's cell as it was.", "In our tests the cohesive energies of 22 transition metals missed by 0.4 eV per atom on average, and a compound carries its elements' errors in proportion.", "The states at the Fermi level are averaged over about 0.1 eV.", "A label such as Hf1 counts that element's sites, in the structure's order.", "The formation energy is relative to hcp Hf, bcc V and grey Sn.", "Our list of phases has no other structure of this formula, so none was compared.", "r²SCAN puts grey tin, the reference for Sn, about 0.1 eV per atom too far below white tin, the metal (against the real difference in Mehl et al., arXiv:2010.07168). So a metal's formation energy can be about 0.1 eV too high for each Sn atom, as our fit to measured intermetallics also finds, with a wide scatter. That changes its energy above the hull only where elemental Sn is a competing phase.", "r²SCAN can give a metal moments that are too large, or that the real one lacks, and can choose the wrong order."], "caution": "Some of these results are doubtful; see the notes after them.", "structure": {"cell": {"a": 5.212, "c": 8.39}, "sites": [["Hf", "1a", 0, 0, 0], ["Hf", "1a", 0, 0, 0.3715], ["Hf", "1b", "1/3", "2/3", 0.4939], ["V", "1c", "2/3", "1/3", 0.4388], ["V", "1c", "2/3", "1/3", 0.9382], ["V", "3d", 0.5006, 0.4994, 0.1825], ["V", "3d", 0.8355, 0.1645, 0.6806], ["Sn", "1b", "1/3", "2/3", 0.8695]], "relaxed_in": "r²SCAN", "before_relaxation": {"source": "a calculated one from the Alexandria database", "space_group": "P3m1", "cell": {"a": 5.19, "c": 8.366}, "sites": [["Hf", "1a", 0, 0, 0], ["Hf", "1a", 0, 0, 0.3728], ["Hf", "1b", "1/3", "2/3", 0.4969], ["V", "1c", "2/3", "1/3", 0.4408], ["V", "1c", "2/3", "1/3", 0.9416], ["V", "3d", 0.5009, 0.4991, 0.1834], ["V", "3d", 0.8365, 0.1635, 0.6842], ["Sn", "1b", "1/3", "2/3", 0.8728]]}}, "values": {"formation_energy_eV_per_atom": -0.02, "energy_above_hull_meV_per_atom": 89, "cohesive_energy_eV_per_atom": 5.0, "band_gap_eV": 0.0, "states_at_fermi_level_per_eV_per_atom": 1.02, "unenhanced_sommerfeld_coefficient_mJ_per_K2_per_mol_of_atoms": 2.39, "density_g_per_cm3": 8.93, "volume_Å3_per_atom": 16.45, "magnetic_order": "antiferromagnetic", "kind_of_order_is_decided_in_this_method": true, "net_moment_μB_per_formula_unit": 0.0, "formation_energy_with_spin_orbit_eV_per_atom": -0.022, "band_gap_with_spin_orbit_eV": 0.0, "states_at_fermi_level_with_spin_orbit_per_eV_per_atom": 1.04, "dimensions_of_bonding": 3, "is_polar": true, "nearest_neighbours_Å": {"V–V": 2.54, "Hf–V": 2.99, "V–Sn": 3.03}, "neighbours": {"Hf1": "12 V (6 at 3.02, 3 at 3.05 and 3 at 3.06 Å), 1 Hf at 3.12 Å and 3 Sn at 3.20 Å", "Hf2": "12 V (3 at 2.99, 6 at 3.05 and 3 at 3.06 Å) and 4 Hf (1 at 3.12 and 3 at 3.18 Å)", "Hf3": "12 V (3 at 3.02 and 9 at 3.04 Å), 1 Sn at 3.15 Å and 3 Hf at 3.18 Å", "V1": "6 V (3 at 2.54 and 3 at 2.62 Å) and 6 Hf (3 at 3.04 and 3 at 3.06 Å) [icosahedron]", "V2": "6 V (3 at 2.54 and 3 at 2.64 Å), 3 Hf at 3.05 Å and 3 Sn at 3.06 Å [icosahedron]", "V3": "6 V (1 at 2.54, 2 at 2.60 and 3 at 2.62 Å), 5 Hf (3 at 3.02 and 2 at 3.05 Å) and 1 Sn at 3.03 Å [icosahedron]", "V4": "6 V (1 at 2.54, 2 at 2.57 and 3 at 2.64 Å), 4 Hf (1 at 2.99, 2 at 3.04 and 1 at 3.06 Å) and 2 Sn at 3.05 Å [icosahedron]", "Sn": "12 V (3 at 3.03, 6 at 3.05 and 3 at 3.06 Å) and 4 Hf (1 at 3.15 and 3 at 3.20 Å)"}, "lowest_mixture_of_other_formulas": [{"formula": "V", "share_of_atoms": 0.5}, {"formula": "HfV2Sn", "space_group": "Fm-3m", "share_of_atoms": 0.333, "formation_energy_eV_per_atom": -0.328, "structure_is_from": "our own calculations"}, {"formula": "Hf", "share_of_atoms": 0.167}], "energy_above_that_mixture_meV_per_atom": 89}, "notes_on_the_results": {"notes": ["In its magnetic order, a distortion strains the crystal by up to 0.3% and shifts atoms by up to 0.03 Å, which is averaged out in the structure that is given."]}, "run_times": {"relaxation_and_ground_state": ["The learned potential PET-OMat, first guess at the structure, which DFT may not use (12 atoms): 8 s on 4 vCPUs (AMD EPYC).", "r²SCAN single point (12 atoms, 75 k-points, spin-polarised): 5.3 min on 4 vCPUs (AMD EPYC).", "r²SCAN relaxation, 3 runs (spin-polarised): from 63 s (12 atoms, 243 k-points, 6 steps) to 84 s (12 atoms, 243 k-points, 7 steps) on 16 vCPUs, summing to 3.7 min.", "r²SCAN single point, 10 runs (12 atoms, light settings): from 35 s (240 k-points) to 89 s (240 k-points, spin-polarised) on 4 vCPUs, summing to 10 min.", "r²SCAN single point, 47 runs (spin-polarised): from 21 s to 4.6 min (both of those: 12 atoms, 240 k-points, light settings) on 16 vCPUs, summing to 63 min.", "r²SCAN single point with band energies (24 atoms, 288 k-points, bands at 154 k-points, spin-polarised): 6.0 min on 16 vCPUs (Intel Xeon).", "r²SCAN single point with density of states (24 atoms, 54 k-points, 432-point k-mesh for the density of states, spin-polarised): 2.1 min on 16 vCPUs (Intel Xeon).", "r²SCAN+SOC single point with density of states (24 atoms, 54 k-points, 432-point k-mesh for the density of states): 3.3 min on 16 vCPUs (AMD EPYC).", "Together these used 22 vCPU-hours."]}}